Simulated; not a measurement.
{"formula": "GdFe5", "space_group": "P6/mmm", "property": "Bader charges", "method": {"name": "r²SCAN, with Bader's analysis of the density", "program": "our DFT code", "known_error": "In our tests on over 100 crystals, our DFT code's and VASP's mean charges of an element differed by 0.01 e in the median, and by about 0.3 e at most, in perchlorates, where our DFT code's match a calculation with all the electrons."}, "notes": ["Sites are numbered by element in the order of the structure's list, and are given only where an element's atoms differ by 0.05 e or more.", "A Bader charge is not an oxidation state: in a salt it's usually smaller, and in an alloy it also counts how the atoms share the space.", "Our own script averages the atoms' charges, and gives any maximum of the density on a bond between two like atoms of a non-metal or metalloid to those atoms.", "Electrons between the atoms, as in an electride, count as an atom's unless the density has a maximum there.", "The remaining notes are on the crystal's structure and ground state.", "r²SCAN puts the magnetic metals Cr, Fe and Co too low in energy beside many of their compounds, so one that has been made can seem unstable, most of all where that element is among its competing phases.", "r²SCAN can give a metal moments that are too large, or that the real one lacks, and can choose the wrong order."], "structure": {"cell": {"a": 5.166, "c": 3.928}, "sites": [["Gd", "1a", 0, 0, 0], ["Fe", "2c", "1/3", "2/3", 0], ["Fe", "3g", 0.5, 0, 0.5]], "relaxed_in": "r²SCAN", "starting_structure": "a calculated one from the Materials Project"}, "values": {"mean_charges_e": {"Gd": 1.46, "Fe": -0.29}, "charges_of_unlike_sites_e": {"Fe1": -0.34, "Fe2": -0.26}, "mean_basin_volumes_Å3": {"Gd": 17.2, "Fe": 14.7}}, "ground_state": {"method": "r²SCAN", "program": "our DFT code", "energy_above_hull_meV_per_atom": 4, "magnetic_order": "ferrimagnetic"}, "run_times": {"this_property": ["Our DFT code, r²SCAN single point with Bader charges (6 atoms, 1,300 k-points, spin-polarised): 66 s on 4 vCPUs (AMD EPYC)."]}}